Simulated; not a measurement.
{"formula": "LuScO2", "space_group": "R-3m", "property": "optical response and colour of a metal", "method": {"name": "r²SCAN", "program": "dft", "known_error": "In our tests on 21 metals, its reflectance near 633 nm missed the measured one by 4 percentage points in the median, but by 19 to 28 in copper, TiN and AuAl₂, and in an earlier test by 38 in VN."}, "notes": ["The spectrum is that of independent particles, without local fields or spin–orbit coupling. The free electrons' damping isn't calculated, but taken as 0.1 eV. The transitions between bands are smeared by 0.1 eV, and their lifetimes, which would smooth peaks and dips, are left out."], "caution": "Some of these results are doubtful; see the notes after them.", "structure": {"cell": {"a": 3.466, "c": 18.294}, "sites": [["Lu", "3a", 0, 0, 0], ["Sc", "3b", 0, 0, 0.5], ["O", "6c", 0, 0, 0.3894]], "relaxed_in": "r²SCAN", "starting_structure": "a calculated one from the Alexandria database"}, "values": {"unscreened_plasma_energy_of_free_electrons_eV": null, "polarisation_of_plasmon_and_onset": "none, as they are those of the mean ε", "lowest_plasmon_eV": null, "interband_onset_eV": null, "reflectance_percent": {"450 nm": 42, "550 nm": 52, "633 nm": 46, "650 nm": 45}, "permittivity_at_633_nm": {"ε1": -2.9, "ε2": 8.5}, "interband_ε2": {"0.5 eV": 25, "0.75 eV": 14, "1 eV": 11, "1.25 eV": 9.8, "1.5 eV": 11, "2 eV": 7.9, "3 eV": 1.2, "5 eV": 1.7}, "plasmonic_quality_−ε1/ε2_at_633_nm": 0.35, "colour_CIELAB": {"L*": 76, "a*": -7, "b*": 9, "C*": 12}, "sunlight_absorbed_by_an_opaque_piece_percent": 59, "daylight_through_a_10_nm_film_percent": 56, "width_of_hyperbolic_range_eV": 0.82, "absorption_of_a_small_sphere_in_water_um2_per_um3": {"400 to 700 nm": 37, "700 to 1350 nm": 6.5}, "mean_interband_ε2_from_800_to_2500_nm": 13}, "ground_state": {"method": "r²SCAN", "program": "dft", "energy_above_hull_meV_per_atom": 79, "magnetic_order": "none"}, "notes_on_the_results": {"notes": ["A reflectance is a flat surface's at normal incidence, and the colour is that of its mirror reflection in daylight. They and ε are means over polarisations. The film is free-standing, and the sunlight is AM1.5G. The sphere is far smaller than the wavelength, and a value for a range is a mean over photon energy.", "The crystal is so anisotropic that the film is calculated from the whole tensor of ε, and not from its mean. The film's value is the daylight that passes through flat grains which are much wider than the wavelength, averaged over all their orientations, for unpolarised light that falls face on. A single crystal 10 nm thick would pass 43 to 66%, depending on its orientation. A film whose grains are far smaller than its thickness would pass 55%, by Bruggeman's effective medium. We haven't tested either model of the grains against a measured film, and grains of a size between them can give a value outside both.", "In this method it is a semimetal, whose few free carriers depend on how the Fermi level is smeared. Their plasma energy comes out about 1.5 eV (1.8 across c and 0.6 along c), which is too rough to count as a value, and the plasmon gets none either.", "Up to 8 eV, the mean ε₂ of the transitions between bands has local peaks of 3.9 at 4.0 eV, 2.9 at 5.9 eV and 5.2 at 7.2 eV. It is already over 1 at 0.3 eV, the lowest energy that is looked at, so no onset is given.", "At 633 nm, by axis, ε is −7.2 + 12i across c and 5.5 + 1.6i along c. Depending on the polarisation, it reflects 60% across c and 17% along c, a contrast of 43 points.", "Between 0.5 and 5 eV, a small sphere of it in water absorbs with its most prominent peak at 2.52 eV, where its cross-section for each volume is 80 μm² per μm³ and ε is −3.2 + 2.3i for the polarisation that absorbs most. The sphere's plasmon needs ε₁ near −3.5 and a small ε₂.", "From 2.10 eV to 2.92 eV the crystal is hyperbolic: ε₁ is negative for one polarisation and positive for another, and in both larger in size than ε₂. The loss matters least at 2.40 eV, where ε is −4.6 + 2.8i across c and 5.9 + 1.9i along c. Its lower end is set by the negative ε₁, and just beyond it ε is −8.2 + 8.5i across c. Its upper end is set by the negative ε₁, and just beyond it ε is −0.85 + 0.89i across c.", "The remaining notes are on the crystal's structure and ground state.", "The ground state's bands, in r²SCAN, touch or overlap only slightly, and that functional can close a real gap."]}, "run_times": {"this_property": ["r²SCAN single point with independent-particle optics (4 atoms, 1,323 k-points, 30 empty bands): 5.5 min on 4 vCPUs (AMD EPYC)."]}}